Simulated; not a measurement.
{"formula": "SrAlO(BO3)", "space_group": "Pccn", "property": "surface energy and band edges", "of": {"face": "(1 1 0)", "termination": "O, with O at 0.45 Å and Al at 0.95 Å beneath it as cut"}, "method": {"name": "r²SCAN on a slab, with HSE06 for the band edges that are marked so", "program": "dft", "known_error": "In our tests on ten faces, ionisation energies were on average 0.4 eV off in HSE06 and 0.8 in r²SCAN, and up to 1.1 and 1.7 too low (MgO), and seven faces' affinities 0.3 and 0.4 eV off on average, and up to 0.9 and 1.2; the surface energy is untested."}, "notes": ["The band edges are the crystal's own, and leave out the face's states in the gap.", "The cut parts a slightly buckled plane of atoms, and a face that ends in the whole plane can have very different values.", "The cut breaks 8.2 Sr–O (2.53 to 2.74 Å) and 4.1 Al–O (1.77 Å) bonds per nm², for the two new faces together.", "The slab is bare and stoichiometric. A learned potential (PET-OMat) chose its cut and starting positions, from which r²SCAN relaxed it, with its middle held. A reconstruction may have been missed.", "The remaining notes are on the crystal's structure and ground state.", "The gap in r²SCAN is typically 20 to 30% too narrow, by our tests."], "caution": "Some of these results are doubtful; see the notes after them.", "values": {"surface_energy_J_per_m2": 0.68, "ionisation_energy_eV": 7.43, "electron_affinity_eV": 2.47, "ionisation_energy_hse06_eV": 8.26, "electron_affinity_hse06_eV": 2.22, "gap_at_face_eV": 4.45, "filled_surface_states_above_valence_top_eV": 0.5, "tensile_surface_stress_averaged_over_directions_N_per_m": 0.3, "outer_atoms_move_out_from_slab_middle_A": {"O": -0.46}}, "structure": {"cell": {"a": 8.894, "b": 14.256, "c": 5.799}, "sites": [["Sr", "8e", 0.081, 0.1508, 0.2102], ["Al", "8e", 0.2091, 0.5712, 0.6282], ["B", "8e", 0.0977, 0.0873, 0.7136], ["O", "8e", 0.0262, 0.5384, 0.7188], ["O", "8e", 0.1164, 0.1801, 0.7629], ["O", "8e", 0.1965, 0.6244, 0.3571], ["O", "8e", 0.2093, 0.0429, 0.5856]], "relaxed_in": "r²SCAN", "starting_structure": "a calculated one from the Materials Project", "slab": {"atoms": 168, "thickness_A": 22.6, "surface_cell": {"a": 5.8, "b": 16.8, "gamma": 90.0}}}, "ground_state": {"method": "r²SCAN", "program": "dft", "energy_above_hull_meV_per_atom": 70, "magnetic_order": "none"}, "notes_on_the_results": {"notes": ["Relaxing moves O atoms by up to 1.3 Å, so the values are of a face that has rearranged, and may no longer end as it was cut.", "The surface stress isn't converged with thickness: a thinner slab gives 0.7 N/m.", "Another cut of this face gives 0.68 J/m².", "The remaining notes are on the crystal's structure and ground state.", "The crystal's relaxation moved far from the starting structure.", "Another structure of this formula, one from OQMD in space group Pccn too but with its atoms arranged differently, lies 69 meV per atom below the crystal."]}, "run_times": {"this_property": ["The learned potential PET-OMat, first guess at the structure, which DFT may not use (56 atoms): 19 s on 4 vCPUs (AMD EPYC).", "The learned potential PET-OMat, screening and relaxations of candidate slabs, 4 runs: from 4.2 min (at most 128 atoms, 1 face) to 25 min (at most 200 atoms, 6 faces) on 16 vCPUs (AMD EPYC), summing to 54 min.", "r²SCAN relaxation in a fixed cell, 8 runs (cell with vacuum): from 18 s (56 atoms, 6 k-points, 5 steps) to 2.6 min (168 atoms, 6 k-points, 13 steps) on 16 vCPUs (AMD EPYC), summing to 7.6 min.", "r²SCAN single point, 13 runs: from 13 s (56 atoms, 24 k-points) to 2.1 min (168 atoms, 8 k-points, cell with vacuum) on 16 vCPUs, summing to 10 min.", "r²SCAN single point (56 atoms, 6 k-points, cell with vacuum): 25 s on 4 vCPUs (AMD EPYC).", "r²SCAN single point with band energies, 5 runs: from 9 s (56 atoms, 18 k-points, bands at 1 k-point) to 4.3 min (168 atoms, 8 k-points, bands at 18 k-points, cell with vacuum) on 16 vCPUs (AMD EPYC), summing to 14 min.", "r²SCAN single point with band energies (56 atoms, 8 k-points, bands at 1 k-point): 22 s on 4 vCPUs (AMD EPYC).", "HSE06 single point with band energies (56 atoms, 8 k-points, bands at 1 k-point): 29 s on 32 vCPUs (AMD EPYC).", "HSE06 single point, 3 runs (cell with vacuum): from 72 s (56 atoms, 6 k-points) to 2.4 min (112 atoms, 3 k-points) on 16 vCPUs (AMD EPYC), summing to 5.9 min.", "Together these used 25 vCPU-hours.", "These runs were for 4 cuts of its faces together."]}}